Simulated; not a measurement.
{"formula": "La3Rh2Au4", "space_group": "C2/m", "property": "orbital make-up of the electronic states", "method": {"name": "r²SCAN, with Löwdin's projections of the states", "program": "our DFT code", "known_error": "In our tests on 61 crystals, our DFT code and VASP agreed within 0.05 eV on a centre and 1 point on a share nine times in ten, but another choice of orbitals often changes a share by 10 to 60% of itself, and typically moves a centre by 0.1 eV, or by 0.3 for an early metal's d and 0.7 for a metal's p."}, "notes": ["Our DFT code projects the states on free atoms' orbitals, made orthogonal by Löwdin's method, and our own script averages over energy, so counts and shares are approximate.", "A shell's centre is the mean energy of the middle 80% of its filled states, over all its element's atoms, and its marks are the means around their 10% and 90% points. Its count includes its share of the bonds, so a formally empty shell has one too.", "Energies are from the Fermi level, and states are counted down to −12 eV, or −17 for La 5d. A shell may have gaps between its marks, so its centre is a mean and needn't be a level. Weight in a distant band can pull a mark far out, and the centre too.", "Densities of states are of both spins, and are converged to about 5%, except beside narrow peaks and in dips. Those at the Fermi level are averaged over about 0.1 eV, so beside a steep edge they take in its tail.", "The rest of the states lies in shells that aren't named, such as most elements' outer s, or in no orbital, as between the atoms. Most metals' empty p shells aren't projected on, so their neighbours' counts and shares take in part of that weight.", "The d shell of La is wide enough to take in part of the neighbours' states, so its weight in the filled states and at the Fermi level can be too high.", "The f shell of La is empty in the free atom, so its count is mixed in from other states, and its weight in the filled states and at the Fermi level depends much on the projection.", "These states are calculated without spin–orbit coupling, which would split Au 5d."], "structure": {"cell": {"a": 10.187, "b": 4.674, "c": 9.411, "beta": 111.04}, "sites": [["La", "2a", 0, 0, 0], ["La", "4i", 0.375, 0, 0.3042], ["Rh", "4i", 0.3879, 0, 0.7098], ["Au", "4i", 0.127, 0, 0.4521], ["Au", "4i", 0.2863, 0, 0.9378]], "relaxed_in": "r²SCAN", "starting_structure": "a calculated one from the Alexandria database"}, "values": {"filled_shells": {"La 5d": {"electrons_per_atom": 2.1, "centre_eV": -2.74, "lower_mark_eV": -5.6, "upper_mark_eV": -0.4}, "La 4f": {"electrons_per_atom": 0.2, "centre_eV": -2.15, "lower_mark_eV": -4.9, "upper_mark_eV": -0.4}, "Rh 4d": {"electrons_per_atom": 8.4, "centre_eV": -1.99, "lower_mark_eV": -4.3, "upper_mark_eV": -0.9}, "Au 5d": {"electrons_per_atom": 9.6, "centre_eV": -4.68, "lower_mark_eV": -5.7, "upper_mark_eV": -3.1}}, "states_at_the_fermi_level_per_eV_per_atom": 0.47, "mean_states_per_eV_per_atom_in_ranges_from_the_fermi_level": {"−1.5 to 0 eV": 0.75, "−0.3 to 0 eV": 0.5, "0 to 0.3 eV": 0.46, "0 to 1.5 eV": 0.62}, "shares_at_the_fermi_level_percent": {"La 5d": 40, "Rh 4d": 17, "Au 5d": 5, "La 4f": 5, "the rest": 33}, "states_at_the_fermi_level_per_eV_per_atom_of_its_element": {"La 5d": 0.56, "La 4f": 0.075, "Rh 4d": 0.35, "Au 5d": 0.058}}, "ground_state": {"method": "r²SCAN", "program": "our DFT code", "energy_above_hull_meV_per_atom": 94, "magnetic_order": "none"}, "notes_on_the_results": {"notes": ["Within 1.5 eV of the Fermi level the density of states, per eV and atom and averaged over about 0.1 eV, is highest (1.22) at −1.15 eV. It stays above half of that from −2.48 to −0.78 eV, which reaches beyond those 1.5 eV. Within 1.5 eV of the Fermi level it is lowest (0.44) at +0.25 eV."]}, "run_times": {"this_property": ["Our DFT code, r²SCAN single point with density of states (9 atoms, 9×9×9 k-mesh, 16×16×16 k-mesh for the density of states): 70 s on 16 vCPUs (AMD EPYC)."]}}